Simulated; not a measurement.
{"formula": "Sc2GaAs", "space_group": "Cmcm", "property": "electric field gradients and quadrupole couplings", "method": {"name": "r²SCAN", "program": "dft", "known_error": "In our tests on 74 crystals, 83 quadrupole couplings of various elements lay typically 10% from the measured ones, and within 25% four times in five, though small ones can be far off."}, "notes": ["The gradients are for atoms at rest. Vzz is the tensor's principal value of largest size. A coupling is the size of eQVzz/h, for the isotope's tabulated quadrupole moment Q (Stone, IAEA, INDC(NDS)-0833, 2021). A site's number counts its element's sites in the structure's order."], "caution": "Some of these results are doubtful; see the notes after them.", "structure": {"cell": {"a": 3.957, "b": 21.218, "c": 3.883}, "sites": [["Sc", "4c", 0, 0.0641, 0.25], ["Sc", "4c", 0, 0.3153, 0.25], ["Ga", "4c", 0, 0.4612, 0.25], ["As", "4c", 0, 0.1879, 0.25]], "relaxed_in": "r²SCAN", "starting_structure": "a calculated one from the Alexandria database"}, "values": {"sites": {"Sc1": {"Vzz_1e21_V_per_m2": -1.55, "asymmetry": 0.75, "isotope": "45Sc", "quadrupole_coupling_size_MHz": 8.26, "highest_NQR_line_MHz": 1.66}, "Sc2": {"Vzz_1e21_V_per_m2": 0.14, "asymmetry": 0.9, "isotope": "45Sc", "quadrupole_coupling_size_MHz": 0.763, "highest_NQR_line_MHz": 0.149}, "Ga": {"Vzz_1e21_V_per_m2": -3.68, "asymmetry": 0.41, "isotope": "69Ga", "quadrupole_coupling_size_MHz": 15.2, "highest_NQR_line_MHz": 7.83}, "As": {"Vzz_1e21_V_per_m2": -4.12, "asymmetry": 0.15, "Vzz_axis": "along b (towards a neighbouring Sc)", "isotope": "75As", "quadrupole_coupling_size_MHz": 31.0, "highest_NQR_line_MHz": 15.5}}}, "ground_state": {"method": "r²SCAN", "program": "dft", "energy_above_hull_meV_per_atom": 8, "magnetic_order": "none"}, "notes_on_the_results": {"notes": ["By Löwdin's projections, As's p orbital along the axis of Vzz holds 1.40 electrons, and the two across it 1.38 each on average. These counts move charge from anions to cations, so they compare only between sites with like neighbours, and to about 0.03 electron. In our tests an imbalance of under 0.2 electron followed the gradient poorly.", "At Sc1, Sc2 and Ga, a coarser mesh of k-points may change the gradient by up to a quarter, or by 0.04 × 10²¹ V/m² where it is small.", "Where the asymmetry is near 1, Vzz's sign and axis say little."]}, "run_times": {"this_property": ["r²SCAN single point with electric field gradients, 2 runs (8 atoms): 12 s (1,152 k-points) and 24 s (2,520 k-points) on 16 vCPUs (AMD EPYC).", "r²SCAN single point (8 atoms, 560 k-points): 25 s on 4 vCPUs (AMD EPYC).", "Together these used 11 vCPU-minutes."]}}